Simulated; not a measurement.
{"formula": "Li7O2Br3", "space_group": "I4/mmm", "property": "refractive index and optical absorption", "method": {"name": "r²SCAN by independent particles, moved to HSE06's gap, without excitons, local fields, phonons or spin–orbit coupling", "program": "dft", "known_error": "In our tests on 54 crystals with direct gaps over 1.2 eV, it missed the refractive index measured below the gap by 3% on average, while Abbe numbers were about a quarter too high, and absorption near the edge was often only half the measured."}, "notes": ["The remaining notes are on the crystal's structure and ground state.", "The gap in r²SCAN is typically 20 to 30% too narrow, by our tests."], "values": {"refractive_index_at_long_wavelengths": 1.8, "electronic_permittivity": 3.24, "refractive_index_at_589_nm": 1.83, "birefringence_at_long_wavelengths": 0.002, "birefringence_at_589_nm": 0.002, "abbe_number": 39, "onset_of_direct_absorption_at_1_per_μm_eV": 6.23, "onset_above_band_gap_eV": 0.29, "onset_of_direct_absorption_at_10_per_μm_eV": 6.39, "direct_absorption_at_589_nm_per_μm": 0, "efficiency_of_an_ideal_solar_cell_0.5_μm_thick_by_direct_absorption_percent": 0.0}, "structure": {"cell": {"a": 3.931, "c": 21.619}, "sites": [["Li", "2a", 0, 0, 0], ["Li", "4e", 0, 0, 0.1785], ["Li", "8g", 0, 0.5, 0.0923], ["O", "4e", 0, 0, 0.0912], ["Br", "2b", 0, 0, 0.5], ["Br", "4e", 0, 0, 0.3119]], "relaxed_in": "r²SCAN", "starting_structure": "a calculated one from the Materials Project"}, "ground_state": {"method": "r²SCAN", "program": "dft", "energy_above_hull_meV_per_atom": 23, "magnetic_order": "none"}, "notes_on_the_results": {"notes": ["Every transition is moved up by 0.61 eV, which makes the least direct gap 6.23 eV, as in HSE06. The band gap in HSE06 is 5.93 eV, and without phonons nothing is absorbed between the two.", "The transition across r²SCAN's least direct gap, at Γ, is allowed: its Kane energy 2|p|²/m is 8.00 eV, as a mean over polarisations. That is summed over the 3 transitions within about 0.03 eV of the lowest.", "The polarisations' onsets lie close together: their spread, from where one reaches 1 per μm to where all do, is 0.03 eV.", "Up to 13 eV, the mean ε₂, smoothed, has peaks of 6.9 at 8.3 eV and 5.9 at 9.3 eV.", "The onsets share the error of HSE06's gap. In our tests on crystals other than halides to which it gave 4 to 6 eV, HSE06 missed 14 measured band gaps by 0.4 eV on average, nearly always too narrow, and 28 edges of absorption by as much, either way."]}, "run_times": {"this_property": ["HSE06 single point with band energies (12 atoms, 49 k-points, bands at 6 k-points): 13 s on 16 vCPUs (AMD EPYC).", "r²SCAN single point with independent-particle optics, 2 runs (12 atoms, 100 k-points): 6 s (1 k-point for the optics, 26 empty bands) and 68 s (39 empty bands) on 4 vCPUs (AMD EPYC).", "Together these used 8.4 vCPU-minutes."]}}